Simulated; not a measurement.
{"film": "amorphous In–Ga oxide (In:Ga = 1:1)", "defect": "an oxygen vacancy", "method": "Plane-wave PAW DFT in VASP 6.6.1, with the potentials In_d, Ga_d_GW, Zn, O and H, at 450 eV, in a periodic amorphous cell of about 72 metal atoms, made self-consistent at the one k-point (¼, ¼, ¼). Each run begins with a rough one in PBEsol, which in a charged cell gives a BRMIX warning, as it starts from neutral atoms. Every run is a single point at a structure that r²SCAN relaxed in our DFT code, in a cell that a learned potential had quenched. A defect's structure is a minimum from a search about one site. It needn't be the lowest there, nor its charge the stable one. The cell has one defect for about 100 O, and a uniform background cancels any charge. Its O are matched to the perfect film's by the least movement, which also names any vacant site, and a distance from the defect is from the nearest of that site and its H. r²SCAN and LAK are meta-GGAs, and HSE06 is a screened hybrid. A hyperfine coupling, as ESR or ENDOR sees it, is between the cell's one unpaired electron and a nucleus, with the atoms at rest, scalar relativity and no spin–orbit coupling. It has an isotropic (Fermi contact) part and a dipolar one, and its principal values include both. The core's polarisation is included for O, and left out for the metals. The nuclear g-factors are 5.586 for ¹H, −0.758 for ¹⁷O, 1.231 for ¹¹⁵In, 1.344 for ⁶⁹Ga and 0.350 for ⁶⁷Zn, from PySCF's table. An atom's spin is that within its own sphere, so the atoms' spins add up to less than one, and H's small sphere holds only about 37% of a neutral H atom's. The spread is the share of the atoms over which the spin lies, by the participation ratio of their spins' sizes. The pattern's standard deviation is that in field of all the ESR lines together, resolved splittings included, from the couplings of all the cell's In, Ga and H, taken as those isotopes, over all directions, at a g of 2 and in a much greater field. It isn't one line's width, and where one nucleus gives most of it, ESR may see separate lines. In, Ga and Zn count as bonded to O within 2.65, 2.35 and 2.5 Å, and to H within 2.45, 2.2 and 2.25, and H to O within 1.3.", "film's_making": "The film is modelled by 8 cubic, periodic and stoichiometric cells of 180 atoms, with no surface and no hydrogen of their own. A learned potential cooled each from a melt, at 10 K/ps from 1,900 to 700 K, at no pressure. r²SCAN relaxed the cells to zero pressure, though a cube keeps a shear stress of about 1 GPa, and aged them: it put a vacancy (neutral, and +2) or a proton at each O, or a hydride beside each metal atom, relaxed, undid that and relaxed again, and kept any form that was over 0.04 eV lower with no O–O or metal–metal bond. A wider search can still find lower ones. A sputtered or ALD film isn't made so, and its structure may differ.", "known_errors": "Such a form is almost never the stable one, and many sites have none. Of about 2,100, 99% lay over the mean of the two neighbouring charges in HSE06, and a neutral H atom by 1.7 to 3.2 eV. In eight small radicals in r²SCAN, each element's largest principal values were on average within 3% of those of PySCF with all electrons. In another, whose spin lies in a p orbital of O, r²SCAN's isotropic part there was 50% too large, and HSE06's 4%. At a Zn with spin in its d shell, the core's term that is left out can exceed the isotropic coupling. In six defects' cells in r²SCAN, four k-points moved the largest isotropic coupling by at most 3%, though in three the gap closed, so a larger cell, which wasn't tried, might not hold the electron so. LAK's and HSE06's values are at r²SCAN's structure, and would differ at their own. No second code has repeated a film.", "lab_check": "Against the largest principal values at ten nuclei, of interstitial Zn in ZnSe, H in CaF₂, muonium in MgO and the radicals ZnH, GaO and InO, HSE06's median miss was 5%, with eight within 30%, which passes our bars of 15% and three quarters. r²SCAN's was 5%, and LAK's 6%. But the only Ga and In among them, in GaO and InO, were 46 and 68% too small in HSE06, 30 and 44% in r²SCAN, and 10 and 12% in LAK. We found no measured coupling of a vacancy, or in a film.", "series": "Hyperfine couplings: oxygen vacancies in amorphous In–Ga oxide (In:Ga = 1:1)", "cell": {"name": "cell 6, site 79", "atoms_with_no_defect": "In36 Ga36 O108", "side_Å": 13.23, "film's_density_g/cm³": 6.02}, "charge": "+1", "metals_about_the_vacant_site_in_the_perfect_film": "In3Ga", "atoms_within_4_Å_of_the_defect_or_described_below,_by_their_numbers_in_this_cell,_xyz_in_Å": "the vacant site: 0.00 0.00 0.00; In 15: 0.45 -0.99 -1.52; In 8: 1.57 1.04 0.98; O 117: 0.61 -0.31 2.14; Ga 62: -0.09 -1.92 1.46; O 116: -0.80 -2.40 -0.26; In 29: -1.94 1.54 -0.65; O 168: -2.57 0.29 0.89; O 119: -0.40 2.17 -1.94; O 137: 2.46 1.64 -0.86; O 129: 0.72 2.93 0.92; O 158: -0.85 -0.87 -3.09; O 150: -1.64 -1.79 2.38; O 95: 1.85 -2.57 -1.42; O 165: 1.93 -0.50 -3.12; O 163: 1.29 -3.10 1.73; In 35: -3.20 -1.85 0.93; In 28: 1.21 3.44 -1.18; In 34: 0.02 -0.02 4.23", "electrons": "one more than O²⁻, OH⁻, H⁻ and H₂ need", "spin's_spread": {"r²SCAN": 0.045, "LAK": 0.042, "HSE06": 0.038}, "atom_with_the_most_spin_in_its_sphere": {"r²SCAN": "In 15", "LAK": "In 15", "HSE06": "In 15"}, "nuclei,_which_are_any_H_and_the_atoms_with_the_most_spin_or_contact_density": [{"nucleus": "¹¹⁵In of atom 15", "neighbours": "O at 2.05, 2.11, 2.24 and 2.26 Å; nearest metal Ga at 2.93 Å", "from_the_defect_Å": 1.87, "in_the_perfect_film": "O at 2.02, 2.06, 2.09, 2.23 and 2.27 Å; nearest metal Ga at 2.92 Å", "moved_from_there_Å": 0.27, "spin_in_s,_p_and_d": {"r²SCAN": "0.102 0.089 0.003", "LAK": "0.110 0.098 0.000", "HSE06": "0.118 0.088 0.005"}, "isotropic_coupling_MHz": {"r²SCAN": 3126, "LAK": 3180, "HSE06": 3287}, "principal_values_MHz": {"r²SCAN": [3034, 3037, 3307], "LAK": [3082, 3086, 3374], "HSE06": [3190, 3193, 3479]}}, {"nucleus": "¹⁷O of atom 116", "neighbours_(and_how_many_O_each_metal_has)": "Ga at 1.92 Å (4 O), Ga at 1.97 Å (4 O), In at 2.26 Å (4 O)", "from_the_defect_Å": 2.54, "in_the_perfect_film": "Ga at 1.91 Å (4 O), Ga at 2.13 Å (5 O), In at 2.27 Å (5 O), In at 2.44 Å (6 O)", "moved_from_there_Å": 0.22, "spin_in_s,_p_and_d": {"r²SCAN": "0.006 0.053 0.000", "LAK": "0.006 0.055 0.000", "HSE06": "0.006 0.052 0.000"}, "isotropic_coupling_MHz": {"r²SCAN": -52.6, "LAK": -54.4, "HSE06": -54.2}, "principal_values_MHz": {"r²SCAN": [-42.2, -42.3, -73.3], "LAK": [-44.4, -44.7, -74.2], "HSE06": [-43.5, -43.8, -75.3]}}, {"nucleus": "¹⁷O of atom 117", "neighbours_(and_how_many_O_each_metal_has)": "Ga at 1.88 Å (4 O), In at 2.03 Å (4 O), In at 2.19 Å (5 O)", "from_the_defect_Å": 2.25, "in_the_perfect_film": "Ga at 1.92 Å (5 O), In at 2.08 Å (5 O), In at 2.10 Å (5 O)", "moved_from_there_Å": 0.44, "spin_in_s,_p_and_d": {"r²SCAN": "0.006 0.047 0.000", "LAK": "0.006 0.051 0.000", "HSE06": "0.006 0.043 0.000"}, "isotropic_coupling_MHz": {"r²SCAN": -53.5, "LAK": -54.2, "HSE06": -54.5}, "principal_values_MHz": {"r²SCAN": [-44.2, -44.4, -71.8], "LAK": [-45.1, -45.2, -72.4], "HSE06": [-45.3, -45.5, -72.6]}}, {"nucleus": "¹¹⁵In of atom 8", "neighbours": "O at 2.03, 2.07, 2.08 and 2.12 Å; nearest metal In at 3.25 Å", "from_the_defect_Å": 2.13, "in_the_perfect_film": "O at 2.07, 2.08, 2.08, 2.17 and 2.17 Å; nearest metal Ga at 3.08 Å", "moved_from_there_Å": 0.14, "spin_in_s,_p_and_d": {"r²SCAN": "0.012 0.013 0.010", "LAK": "0.010 0.011 0.010", "HSE06": "0.013 0.013 0.010"}, "isotropic_coupling_MHz": {"r²SCAN": 365, "LAK": 279, "HSE06": 363}, "principal_values_MHz": {"r²SCAN": [343, 349, 403], "LAK": [256, 261, 319], "HSE06": [341, 345, 404]}}, {"nucleus": "¹¹⁵In of atom 34", "neighbours": "O at 2.05, 2.05, 2.10, 2.19 and 2.58 Å; nearest metal Ga at 3.18 Å", "from_the_defect_Å": 4.23, "in_the_perfect_film": "O at 2.05, 2.06, 2.11, 2.14 and 2.38 Å; nearest metal Ga at 3.15 Å", "moved_from_there_Å": 0.13, "spin_in_s,_p_and_d": {"r²SCAN": "0.003 0.004 0.001", "LAK": "0.003 0.004 0.001", "HSE06": "0.003 0.004 0.001"}, "isotropic_coupling_MHz": {"r²SCAN": 96, "LAK": 82, "HSE06": 86}, "principal_values_MHz": {"r²SCAN": [91, 91, 106], "LAK": [76, 77, 92], "HSE06": [81, 82, 96]}}, {"nucleus": "¹¹⁵In of atom 29", "neighbours": "O at 2.04, 2.07, 2.09 and 2.10 Å; nearest metal Ga at 3.17 Å", "from_the_defect_Å": 2.56, "in_the_perfect_film": "O at 2.08, 2.10, 2.11, 2.14 and 2.33 Å; nearest metal Ga at 3.16 Å", "moved_from_there_Å": 0.25, "spin_in_s,_p_and_d": {"r²SCAN": "0.003 0.003 0.002", "LAK": "0.002 0.001 0.003", "HSE06": "0.003 0.003 0.002"}, "isotropic_coupling_MHz": {"r²SCAN": 94, "LAK": 47, "HSE06": 89}, "principal_values_MHz": {"r²SCAN": [88, 89, 104], "LAK": [43, 43, 56], "HSE06": [83, 84, 100]}}], "ESR_pattern's_standard_deviation_mT": {"whole": {"r²SCAN": 323.6, "LAK": 328.1, "HSE06": 340.0}, "without_the_nucleus_that_adds_most": {"r²SCAN": 40.6, "LAK": 30.8, "HSE06": 40.0}}, "run_times": ["r²SCAN single point with spin, and hyperfine couplings, in VASP (179 atoms): 3,910 s on 16 vCPUs (AMD EPYC).", "LAK single point with spin, and hyperfine couplings, in VASP (179 atoms): 1,754 s on 16 vCPUs (Intel Xeon).", "HSE06 single point with spin, and hyperfine couplings, in VASP (179 atoms): 4,190 s on 32 vCPUs (AMD EPYC)."]}